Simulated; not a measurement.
{"formula": "Ba2NF", "space_group": "Fd-3m", "property": "band gap", "method": {"name": "HSE06, without phonons or spin–orbit coupling, but for the values that name the coupling", "program": "dft", "known_error": "In our tests on 150 semiconductors to which it gave 1 to 4 eV, HSE06 missed the measured gap by 0.3 eV on average, and was up to about 1 eV too narrow in ionic ones."}, "values": {"band_gap_eV": 1.74, "gap_type": "direct", "valence_top_at": "Γ", "conduction_bottom_at": "Γ", "least_direct_gap_eV": 1.74, "band_gap_with_spin_orbit_eV": 1.73}, "structure": {"origin_choice": 2, "cell": {"a": 11.356}, "sites": [["Ba", "32e", 0.2427, 0.2427, 0.2427], ["N", "16c", 0, 0, 0], ["F", "16d", 0.5, 0.5, 0.5]], "relaxed_in": "r²SCAN", "starting_structure": "a calculated one from the Open Quantum Materials Database"}, "ground_state": {"method": "r²SCAN", "program": "dft", "energy_above_hull_meV_per_atom": 0, "band_gap_eV": 1.02, "magnetic_order": "none"}, "notes_on_the_results": {"notes": ["The gap with spin–orbit coupling is HSE06's, less the 0.01 eV that the coupling takes from the gap in r²SCAN on this structure."]}, "run_times": {"this_property": ["HSE06 single point (16 atoms, 4×4×4 k-mesh): 19 s on 16 vCPUs (AMD EPYC).", "r²SCAN+SOC single point with band energies (16 atoms, 3×3×3 k-mesh, with a search for the band edges over many further k-points): 10 s on 16 vCPUs (AMD EPYC).", "Together these used 7.7 vCPU-minutes.", "Of these, the runs added for a study of the band edges with spin–orbit coupling (methods run: r²SCAN+SOC) used 2.7 vCPU-minutes.", "A calculation may also rest on runs that weren't added for it."]}}